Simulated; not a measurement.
{"material": "amorphous SiO₂/largely crystalline HfO₂ with an oxide layer of 50% Ce and 50% In", "family": "dipole layers between amorphous silica and largely crystalline hafnia", "design": {"dopant": "Ce", "codopant": "In", "share": 50}, "added_cations_1e14_per_cm2": {"Ce": 3.63, "In": 3.63}, "method": "Learned potentials made this structure. NEP89 quenched the two films, and PET-MAD relaxed them, and then, with every mass set to 25 u, melted the middle of the stack at 5000 K, held it at 3200 K for 4.5 ps, cooled it to 1400 K in 9 ps and then to 100 K, and relaxed it. r²SCAN at 500 eV (PAW, Γ point, dipole correction) then relaxed it for up to 12 steps, towards 0.12 eV/Å. Atoms tagged 0 stayed where the potentials put them, and those tagged 2 moved as one body. The undoped stacks' and crystalline oxides' values were calculated beforehand in the DFT code, with the same PAW files. A threshold shift is the vacuum step of a blank, which is the same stack with a layer of HfO₂, less this stack's.", "check_against_measurements": "This method missed its check: for six elements, differences between mean shifts were 0.32 V off, where 0.25 was allowed and predicting no change gives 0.44. That supports a large change's direction, and not its size. The other quantities are unchecked. No measured shift was compared for Ce. No measured shift was compared for In.", "limits": "There is no silicon channel, gate metal or fixed charge, and the layer was put at the interface by hand. The potentials have no explicit long-range electrostatics. PET-MAD's energies favour large dipoles more than r²SCAN's do, so it probably exaggerates differences between layers. The slab's free faces can set its gap. The melt's height is fixed by an assumed volume for each oxide, which the added thickness mostly repeats.", "note": "This is one small glass. Its step scatters from glass to glass by 0.6 to 1.2 V, depending on the layer, so only the mean of many is a prediction. A state's shares are as the DFT code divides it among the atoms, and another division would give other shares.", "zero_of_the_shifts": "The blank only adds HfO₂ to HfO₂, which should shift nothing, yet its vacuum step lies 0.26 ± 0.05 V from that of the stack with no layer, for an unknown cause. So the zero of these shifts is unsure by about that much, and those from the blank were mostly more negative than the measured ones.", "threshold_shift_of_all_cells_V": {"mean": -0.339, "standard_error": 0.061, "cells": 121, "mean_from_the_stack_with_no_layer": -0.083}, "r2SCAN": {"vacuum_step_hafnia_less_silica_eV": -1.311, "slab_gap_eV": 1.541, "highest_filled_state_shares": {"O": 0.85, "Si": 0.0, "Hf": 0.01, "Ce": 0.12, "In": 0.01}, "lowest_empty_state_shares": {"O": 0.04, "Si": 0.0, "Hf": 0.0, "Ce": 0.96, "In": 0.0}, "threshold_shift_V": -0.248, "largest_force_left_eV_per_angstrom": 0.069, "dopants": {"Ce": {"effective_coordination_number": 4.87, "oxygen_bond_angstrom": 2.231, "share_of_its_oxygens_on_Si": 0.18, "share_of_its_oxygens_on_Hf": 0.59}, "In": {"effective_coordination_number": 4.41, "oxygen_bond_angstrom": 2.109, "share_of_its_oxygens_on_Si": 0.33, "share_of_its_oxygens_on_Hf": 0.4}}, "Si_O_Si_bridges": 44, "oxygens_on_one_Si": 8, "O_O_bonds": 0}, "structure_from_the_learned_potentials": {"cell_angstrom": [10.5, 10.5, 29.0], "elements": "O O Si O O O O Si Si O O Si O O O Si O O Si Si Si O O Si O O O Si O O Si Si O O O O O Si Si O O O Si Si O O Si O O Si O O O O O O O O O Si O Si Si O O O O Si Si O O Si O Hf O Hf O Hf Hf O O Hf Hf O O O O Hf O O O O O O O Hf O Hf O Hf O Hf O O Hf O O Hf O O O Hf O Hf O O O O O Hf O O O Hf O O O O Hf Hf O Hf Hf Hf O O O Hf O O O O O Hf Ce O O Ce In O O O O O O O Ce In O Ce O In In O O O", "tags": "0111010001010011100100100000110011000100101011101110101000011010111101111122111211212222112221121111121221112222222211111211121212211212222112221111111111111111111111", "positions_angstrom": [[2.293, 9.936, 7.173], [8.07, 0.565, 9.675], [9.437, 6.633, 10.762], [5.752, 7.43, 10.625], [10.026, 10.475, 7.378], [1.69, 5.972, 13.337], [7.614, 9.796, 6.07], [3.198, 8.731, 6.579], [0.568, 2.601, 8.646], [8.693, 8.469, 14.919], [9.346, 1.275, 5.282], [4.457, 10.265, 11.511], [1.461, 1.271, 8.654], [9.196, 4.045, 5.413], [5.215, 3.374, 12.394], [6.601, 6.316, 9.76], [8.544, 4.826, 18.212], [6.15, 9.936, 8.225], [1.002, 10.329, 8.073], [6.65, 3.823, 11.753], [3.392, 6.002, 7.455], [3.493, 7.612, 7.732], [7.542, 4.28, 13.039], [0.441, 7.893, 5.779], [5.853, 1.203, 6.264], [0.282, 7.858, 7.42], [1.754, 5.787, 7.522], [6.083, 5.442, 6.721], [8.145, 6.777, 9.815], [3.999, 1.044, 12.392], [0.398, 6.431, 8.231], [9.341, 2.633, 6.202], [6.37, 4.951, 10.615], [3.687, 2.908, 10.365], [2.081, 8.043, 5.507], [0.166, 2.857, 7.104], [4.703, 9.292, 6.097], [2.962, 4.198, 9.695], [6.062, 10.117, 6.609], [10.09, 9.16, 5.197], [2.426, 3.018, 12.633], [6.029, 2.026, 8.724], [5.389, 7.517, 12.23], [9.2, 10.286, 5.973], [0.936, 9.456, 9.504], [1.489, 3.782, 9.208], [1.732, 9.308, 10.922], [9.614, 5.577, 7.635], [1.178, 10.072, 12.247], [3.851, 2.615, 11.961], [9.793, 2.532, 9.636], [6.267, 6.156, 8.164], [9.427, 5.221, 11.546], [4.55, 5.86, 6.254], [3.259, 9.779, 10.57], [10.116, 6.56, 5.267], [7.469, 5.895, 5.947], [5.995, 3.833, 6.724], [8.076, 2.392, 7.182], [6.498, 0.571, 9.328], [5.712, 0.228, 10.668], [9.087, 5.544, 6.058], [8.74, 1.738, 10.589], [3.85, 4.76, 8.425], [1.885, 7.777, 11.51], [9.539, 7.831, 11.82], [4.914, 9.094, 12.564], [2.575, 6.395, 12.024], [6.465, 2.39, 7.207], [7.47, 2.664, 11.01], [0.253, 6.57, 9.795], [9.118, 4.74, 13.071], [10.042, 2.053, 20.103], [8.332, 0.802, 19.58], [4.801, 0.655, 21.793], [8.293, 1.916, 23.372], [2.995, 10.021, 20.2], [1.392, 6.065, 19.677], [2.924, 3.482, 17.926], [6.539, 3.068, 23.801], [6.459, 8.575, 16.335], [6.497, 8.647, 18.399], [10.039, 4.502, 22.27], [1.564, 9.973, 18.117], [4.8, 5.904, 21.788], [10.046, 0.626, 23.746], [1.29, 0.66, 21.789], [4.795, 7.164, 23.369], [0.699, 7.576, 15.638], [4.738, 9.956, 18.17], [10.049, 8.317, 23.799], [8.296, 8.632, 21.986], [4.798, 8.631, 21.981], [3.073, 7.283, 20.136], [6.602, 7.264, 19.895], [4.794, 1.917, 23.372], [6.045, 2.095, 19.046], [4.777, 5.966, 19.664], [10.066, 4.811, 20.22], [6.739, 3.798, 18.116], [10.173, 10.345, 16.232], [1.291, 1.917, 23.371], [8.213, 7.435, 17.884], [1.29, 3.384, 21.979], [1.292, 7.168, 23.366], [3.039, 2.007, 19.489], [8.074, 10.05, 17.988], [10.018, 3.448, 18.674], [6.55, 0.626, 23.744], [4.793, 3.378, 21.977], [3.043, 5.875, 23.731], [10.046, 9.754, 22.273], [8.289, 5.91, 21.789], [3.042, 4.498, 22.267], [8.291, 3.383, 21.981], [1.285, 5.908, 21.786], [6.689, 4.943, 16.362], [4.704, 4.463, 18.155], [6.594, 4.744, 19.97], [3.159, 8.635, 18.673], [3.049, 4.76, 20.109], [3.043, 8.314, 23.797], [6.352, 0.492, 15.128], [4.723, 0.844, 19.676], [8.349, 2.329, 18.145], [6.544, 5.875, 23.745], [6.575, 10.101, 20.107], [6.543, 8.316, 23.803], [1.605, 0.821, 16.316], [6.549, 9.75, 22.275], [8.301, 0.659, 21.79], [1.237, 0.846, 19.662], [8.394, 6.247, 19.636], [6.542, 4.501, 22.272], [0.896, 2.055, 17.935], [10.041, 3.068, 23.799], [3.043, 0.625, 23.74], [8.295, 7.164, 23.373], [3.042, 3.066, 23.797], [1.826, 7.268, 17.914], [1.194, 4.607, 18.255], [1.296, 8.634, 21.975], [10.04, 5.876, 23.741], [3.046, 9.75, 22.272], [7.18, 6.632, 15.324], [4.088, 6.616, 12.515], [6.518, 7.156, 13.294], [10.404, 7.95, 13.751], [8.09, 10.282, 15.827], [9.429, 1.184, 11.903], [2.708, 5.349, 10.799], [4.227, 7.578, 15.29], [2.743, 9.879, 15.576], [9.997, 10.065, 19.94], [1.143, 1.89, 14.729], [3.226, 1.978, 16.727], [10.178, 8.577, 17.669], [2.553, 6.67, 15.92], [2.545, 4.613, 15.993], [4.781, 9.612, 15.176], [10.193, 7.272, 19.549], [0.688, 1.551, 12.759], [1.579, 3.998, 14.31], [4.737, 7.389, 18.195], [9.191, 5.951, 14.152], [10.207, 3.607, 13.434]]}, "structure_after_r2SCAN": {"cell_angstrom": [10.5, 10.5, 29.0], "elements": "O O Si O O O O Si Si O O Si O O O Si O O Si Si Si O O Si O O O Si O O Si Si O O O O O Si Si O O O Si Si O O Si O O Si O O O O O O O O O Si O Si Si O O O O Si Si O O Si O Hf O Hf O Hf Hf O O Hf Hf O O O O Hf O O O O O O O Hf O Hf O Hf O Hf O O Hf O O Hf O O O Hf O Hf O O O O O Hf O O O Hf O O O O Hf Hf O Hf Hf Hf O O O Hf O O O O O Hf Ce O O Ce In O O O O O O O Ce In O Ce O In In O O O", "tags": "0111010001010011100100100000110011000100101011101110101000011010111101111122111211212222112221121111121221112222222211111211121212211212222112221111111111111111111111", "positions_angstrom": [[2.293, 9.936, 7.173], [8.092, 0.589, 9.687], [9.457, 6.723, 10.722], [5.746, 7.52, 10.514], [10.026, 10.475, 7.378], [1.799, 6.085, 13.262], [7.614, 9.796, 6.07], [3.198, 8.731, 6.579], [0.568, 2.601, 8.646], [8.936, 8.659, 14.732], [9.346, 1.275, 5.282], [4.481, 10.347, 11.478], [1.461, 1.271, 8.654], [9.196, 4.045, 5.413], [5.275, 3.452, 12.393], [6.634, 6.378, 9.735], [8.917, 5.02, 17.96], [6.15, 9.936, 8.225], [1.002, 10.329, 8.073], [6.716, 3.902, 11.767], [3.392, 6.002, 7.455], [3.493, 7.612, 7.732], [7.62, 4.353, 13.049], [0.441, 7.893, 5.779], [5.853, 1.203, 6.264], [0.282, 7.858, 7.42], [1.754, 5.787, 7.522], [6.083, 5.442, 6.721], [8.169, 6.868, 9.771], [4.061, 1.117, 12.393], [0.398, 6.431, 8.231], [9.341, 2.633, 6.202], [6.439, 5.046, 10.647], [3.773, 2.94, 10.33], [2.081, 8.043, 5.507], [0.166, 2.857, 7.104], [4.703, 9.292, 6.097], [2.978, 4.2, 9.686], [6.062, 10.117, 6.609], [10.09, 9.16, 5.197], [2.489, 3.13, 12.521], [6.029, 2.026, 8.724], [5.458, 7.61, 12.13], [9.2, 10.286, 5.973], [0.948, 9.458, 9.489], [1.503, 3.765, 9.233], [1.783, 9.39, 10.878], [9.614, 5.577, 7.635], [1.232, 10.165, 12.195], [3.932, 2.684, 11.93], [9.801, 2.552, 9.64], [6.267, 6.156, 8.164], [9.441, 5.327, 11.527], [4.55, 5.86, 6.254], [3.286, 9.911, 10.51], [10.116, 6.56, 5.267], [7.469, 5.895, 5.947], [5.995, 3.833, 6.724], [8.076, 2.392, 7.182], [6.525, 0.58, 9.314], [5.763, 0.278, 10.671], [9.087, 5.544, 6.058], [8.745, 1.773, 10.599], [3.85, 4.76, 8.425], [1.996, 7.866, 11.459], [9.624, 7.962, 11.714], [4.933, 9.157, 12.502], [2.677, 6.469, 11.94], [6.465, 2.39, 7.207], [7.497, 2.726, 11.007], [0.29, 6.588, 9.788], [9.184, 4.851, 13.058], [10.4, 2.269, 19.825], [8.658, 1.058, 19.309], [5.197, 0.864, 21.53], [8.689, 2.126, 23.109], [3.407, 10.225, 19.941], [1.789, 6.257, 19.413], [3.304, 3.653, 17.614], [6.935, 3.277, 23.538], [6.794, 8.844, 16.144], [6.881, 8.844, 18.221], [10.435, 4.712, 22.007], [1.925, 10.158, 17.907], [5.196, 6.114, 21.525], [10.442, 0.836, 23.484], [1.685, 0.87, 21.526], [5.191, 7.374, 23.107], [0.974, 7.737, 15.485], [5.125, 10.178, 17.917], [10.444, 8.527, 23.536], [8.692, 8.842, 21.723], [5.194, 8.841, 21.718], [3.464, 7.488, 19.88], [6.974, 7.441, 19.695], [5.19, 2.126, 23.11], [6.651, 2.213, 18.994], [5.169, 6.138, 19.412], [10.46, 5.012, 19.951], [7.162, 3.947, 17.884], [10.523, 10.499, 16.012], [1.686, 2.127, 23.108], [8.549, 7.641, 17.682], [1.686, 3.594, 21.717], [1.688, 7.377, 23.103], [3.478, 2.195, 19.183], [8.448, 10.261, 17.765], [10.412, 3.654, 18.398], [6.945, 0.836, 23.481], [5.188, 3.588, 21.715], [3.438, 6.084, 23.469], [10.442, 9.964, 22.01], [8.684, 6.12, 21.526], [3.437, 4.707, 22.004], [8.686, 3.593, 21.719], [1.68, 6.117, 21.523], [7.002, 5.072, 16.167], [5.1, 4.55, 17.956], [6.999, 4.934, 19.718], [3.549, 8.828, 18.419], [3.431, 4.964, 19.856], [3.439, 8.524, 23.535], [6.722, 0.742, 14.88], [5.125, 1.046, 19.436], [8.779, 2.516, 17.784], [6.939, 6.084, 23.482], [6.955, 10.248, 19.87], [6.939, 8.526, 23.54], [1.975, 0.96, 16.125], [6.944, 9.96, 22.012], [8.697, 0.869, 21.528], [1.603, 1.038, 19.423], [8.769, 6.435, 19.392], [6.937, 4.711, 22.009], [1.314, 2.244, 17.695], [10.436, 3.278, 23.536], [3.439, 0.835, 23.477], [8.69, 7.374, 23.111], [3.438, 3.276, 23.534], [2.231, 7.459, 17.663], [1.588, 4.794, 17.993], [1.691, 8.844, 21.713], [10.435, 6.086, 23.479], [3.442, 9.96, 22.01], [7.278, 6.828, 15.142], [4.191, 6.663, 12.448], [6.698, 7.283, 13.069], [10.586, 8.085, 13.598], [8.434, 10.508, 15.621], [9.451, 1.252, 11.927], [2.756, 5.406, 10.74], [4.691, 7.685, 15.113], [3.07, 9.937, 15.469], [10.385, 10.278, 19.69], [1.341, 2.026, 14.604], [3.606, 2.136, 16.406], [10.535, 8.762, 17.443], [2.894, 6.896, 15.632], [2.901, 4.811, 15.741], [5.128, 9.861, 15.046], [10.582, 7.462, 19.276], [0.744, 1.689, 12.675], [1.723, 4.128, 14.219], [5.15, 7.575, 17.961], [9.29, 6.094, 14.092], [10.301, 3.735, 13.409]]}, "run_times": ["melt and quench of 2 cells with the learned potential PET-MAD, 64 runs (166 atoms): 2,064 to 6,425 s each on 4 vCPUs (AMD EPYC, Intel Xeon).", "r²SCAN relaxation, 127 runs (166 atoms): 439 to 4,465 s each on 16 vCPUs (AMD EPYC, Intel Xeon).", "HSE06 single point, 4 runs (166 atoms): 802 to 1,595 s each on 16 vCPUs (AMD EPYC, Intel Xeon).", "r²SCAN relaxation, with no result as it passed its time limit: 21,604 s on 16 vCPUs (AMD EPYC)."]}